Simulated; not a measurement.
{"formula": "MgAg5Zn4", "space_group": "P4/mmm", "property": "optical response and colour of a metal", "method": {"name": "r²SCAN", "program": "dft", "known_error": "In our tests on 21 metals, its reflectance near 633 nm missed the measured one by 4 percentage points in the median, but by 19 to 28 in copper, TiN and AuAl₂, and in an earlier test by 38 in VN."}, "notes": ["The spectrum is that of independent particles, without local fields or spin–orbit coupling. The free electrons' damping isn't calculated, but taken as 0.1 eV. The transitions between bands are smeared by 0.1 eV, and their lifetimes, which would smooth peaks and dips, are left out.", "A reflectance is a flat surface's at normal incidence, and the colour is that of its mirror reflection in daylight. They and ε are means over polarisations. The film is free-standing and has that mean ε, and the sunlight is AM1.5G. The sphere is far smaller than the wavelength, and a value for a range is a mean over photon energy. The dip is the lowest clear local minimum from 390 to 750 nm, and its place is only rough.", "r²SCAN puts the filled d bands of Ag too high, so any transitions from them begin too low, in a true metal by some tenths of an eV.", "The lowest plasmon is taken as the first energy at which ε₁ rises through zero with an ε₂ under 2, or under 5 if that zero is sharp."], "structure": {"cell": {"a": 3.143, "c": 16.189}, "sites": [["Mg", "1a", 0, 0, 0], ["Ag", "1d", 0.5, 0.5, 0.5], ["Ag", "2h", 0.5, 0.5, 0.1121], ["Ag", "2h", 0.5, 0.5, 0.3054], ["Zn", "2g", 0, 0, 0.2082], ["Zn", "2g", 0, 0, 0.4024]], "relaxed_in": "r²SCAN", "starting_structure": "a calculated one from the Materials Project"}, "values": {"unscreened_plasma_energy_of_free_electrons_eV": 8.63, "least_unscreened_plasma_energy_over_polarisations_eV": 7.86, "polarisation_of_plasmon_and_onset": "across c", "lowest_plasmon_eV": null, "interband_onset_eV": null, "reflectance_percent": {"450 nm": 60, "550 nm": 60, "633 nm": 74, "650 nm": 81}, "permittivity_at_633_nm": {"ε1": -9.6, "ε2": 5.9}, "dip_in_reflectance": {"wavelength_nm": 410, "reflectance_percent": 58}, "interband_ε2": {"0.5 eV": 53, "0.75 eV": 12, "1 eV": 4.5, "1.25 eV": 2.2, "1.5 eV": 1.3, "2 eV": 5.9, "3 eV": 11, "5 eV": 2.8}, "plasmonic_quality_−ε1/ε2_at_633_nm": 1.6, "colour_CIELAB": {"L*": 83, "a*": 6, "b*": 2, "C*": 6}, "sunlight_absorbed_by_an_opaque_piece_percent": 18, "daylight_through_a_10_nm_film_percent": 37, "width_of_hyperbolic_range_eV": 0.0, "absorption_of_a_small_sphere_in_water_um2_per_um3": {"400 to 700 nm": 21, "700 to 1350 nm": 0.69}, "mean_interband_ε2_from_800_to_2500_nm": 9.8}, "ground_state": {"method": "r²SCAN", "program": "dft", "energy_above_hull_meV_per_atom": 16, "magnetic_order": "none"}, "notes_on_the_results": {"notes": ["The free electrons' plasma energy is 8.63 eV (9.0 across c and 7.9 along c). The plasmon is given for light polarised across c, where the crystal conducts best. That polarisation's ε₁ first rises through zero at 7.47 eV, but with an ε₂ of 2.0 that is too damped to count as a plasmon. With such a loss a zero counts only if its width is under a fifth of its energy, and this one's width is 5.13 eV. That polarisation has no plasmon up to 21 eV.", "Up to 8 eV, the mean ε₂ of the transitions between bands has a local peak of 11 at 3.1 eV. For light polarised across c, the ε₂ of the transitions between bands is already over 1 at 0.3 eV, the lowest energy that is looked at, so no onset is given. But it falls under 1 higher up. Counting only energies below 5 eV, it stays there longest from 1.27 eV, and that stretch ends at 1.73 eV.", "At 633 nm, depending on the polarisation, it reflects 78% across c and 68% along c, a contrast of 10 points.", "Between 0.5 and 5 eV, a small sphere of it in water absorbs with its most prominent peak at 4.67 eV, where its cross-section for each volume is 178 μm² per μm³ and ε is −3.2 + 2.6i. The sphere's plasmon needs ε₁ near −3.5 and a small ε₂."]}, "run_times": {"this_property": ["r²SCAN single point with independent-particle optics (10 atoms, 392 k-points, 128 bands, k·p interpolation between the k-points): 1.9 min on 4 vCPUs (AMD EPYC)."]}}